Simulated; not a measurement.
{"material": "amorphous SiO₂/largely crystalline HfO₂ with an oxide layer of 75% Sn and 25% Ca", "family": "dipole layers between amorphous silica and largely crystalline hafnia", "design": {"dopant": "Ca", "codopant": "Sn", "share": 75}, "added_cations_1e14_per_cm2": {"Ca": 1.81, "Sn": 5.44}, "method": "Learned potentials made this structure. NEP89 quenched the two films, and PET-MAD relaxed them, and then, with every mass set to 25 u, melted the middle of the stack at 5000 K, held it at 3200 K for 4.5 ps, cooled it to 1400 K in 9 ps and then to 100 K, and relaxed it. r²SCAN at 500 eV (PAW, Γ point, dipole correction) then relaxed it for up to 12 steps, towards 0.12 eV/Å. Atoms tagged 0 stayed where the potentials put them, and those tagged 2 moved as one body. The undoped stacks' and crystalline oxides' values were calculated beforehand in the DFT code, with the same PAW files. A threshold shift is the vacuum step of a blank, which is the same stack with a layer of HfO₂, less this stack's.", "check_against_measurements": "This method missed its check: for six elements, differences between mean shifts were 0.32 V off, where 0.25 was allowed and predicting no change gives 0.44. That supports a large change's direction, and not its size. The other quantities are unchecked. No measured shift was compared for Ca. No measured shift was compared for Sn.", "limits": "There is no silicon channel, gate metal or fixed charge, and the layer was put at the interface by hand. The potentials have no explicit long-range electrostatics. PET-MAD's energies favour large dipoles more than r²SCAN's do, so it probably exaggerates differences between layers. The slab's free faces can set its gap. The melt's height is fixed by an assumed volume for each oxide, which the added thickness mostly repeats.", "note": "This is one small glass. Its step scatters from glass to glass by 0.6 to 1.2 V, depending on the layer, so only the mean of many is a prediction. A state's shares are as the DFT code divides it among the atoms, and another division would give other shares.", "zero_of_the_shifts": "The blank only adds HfO₂ to HfO₂, which should shift nothing, yet its vacuum step lies 0.26 ± 0.05 V from that of the stack with no layer, for an unknown cause. So the zero of these shifts is unsure by about that much, and those from the blank were mostly more negative than the measured ones. This layer's mean shift is negative from the blank and positive from the stack with no layer, so the calculation doesn't show which way it moves a threshold.", "threshold_shift_of_all_cells_V": {"mean": -0.205, "standard_error": 0.081, "cells": 120, "mean_from_the_stack_with_no_layer": 0.043}, "r2SCAN": {"vacuum_step_hafnia_less_silica_eV": -0.135, "slab_gap_eV": 2.639, "highest_filled_state_shares": {"O": 0.96, "Si": 0.0, "Hf": 0.04, "Sn": 0.0, "Ca": 0.0}, "lowest_empty_state_shares": {"O": 0.59, "Si": 0.04, "Hf": 0.05, "Sn": 0.31, "Ca": 0.01}, "threshold_shift_V": -1.01, "largest_force_left_eV_per_angstrom": 0.107, "dopants": {"Ca": {"effective_coordination_number": 4.86, "oxygen_bond_angstrom": 2.341, "share_of_its_oxygens_on_Si": 0.45, "share_of_its_oxygens_on_Hf": 0.73}, "Sn": {"effective_coordination_number": 4.64, "oxygen_bond_angstrom": 2.001, "share_of_its_oxygens_on_Si": 0.44, "share_of_its_oxygens_on_Hf": 0.52}}, "Si_O_Si_bridges": 36, "oxygens_on_one_Si": 24, "O_O_bonds": 0}, "structure_from_the_learned_potentials": {"cell_angstrom": [10.5, 10.5, 29.0], "elements": "O O O O O O O O O Si O O Si Si O Si Si Si O O O O O O O Si O O O O O Si O O O O O O O O O O Si Si Si O Si O O O Si O O O Si Si O O Si Si Si O Si O Si Si O O Si O Si Si O Hf O O Hf Hf Hf O O Hf Hf O O O O Hf O O O O Hf Hf Hf Hf Hf O O O O Hf Hf O O O Hf O Hf O O O Hf Hf O O Hf O O Hf O Hf O O O Hf Hf O O O O O O Hf O O O O O O O O O O O O Sn O O O O O Sn O Sn O O Sn Ca O Sn Sn Ca O O O", "tags": "0110111011010100010100100010011100100001110011011111110100010000010011112111221212211112112211111122211222221222112122222212122111112212221211111111111111111111111111", "positions_angstrom": [[2.528, 2.356, 7.704], [3.97, 9.056, 9.251], [9.837, 0.525, 10.446], [9.384, 2.866, 5.431], [1.352, 2.298, 10.023], [9.237, 4.047, 12.061], [10.447, 9.807, 12.791], [5.701, 1.542, 8.089], [3.954, 2.025, 10.055], [2.458, 8.54, 9.469], [9.777, 0.232, 5.7], [5.307, 4.803, 15.533], [1.121, 2.605, 8.478], [9.648, 0.547, 12.054], [4.651, 5.591, 5.161], [5.046, 5.304, 8.315], [5.757, 1.38, 6.476], [10.272, 9.759, 9.531], [10.267, 6.33, 7.516], [8.107, 0.348, 12.391], [6.161, 8.542, 7.818], [0.676, 4.146, 8.321], [5.268, 10.37, 12.773], [8.3, 8.687, 6.149], [2.06, 7.514, 8.302], [2.782, 2.344, 6.085], [2.478, 1.026, 12.09], [6.246, 7.569, 5.376], [6.214, 5.723, 7.284], [0.083, 6.154, 11.88], [2.293, 7.751, 10.891], [9.131, 5.526, 11.424], [2.756, 3.814, 5.397], [6.211, 10.37, 6.002], [6.488, 1.818, 10.496], [10.495, 1.789, 7.636], [9.468, 9.701, 8.155], [2.093, 6.323, 5.992], [4.251, 1.66, 5.863], [9.878, 8.424, 10.356], [1.408, 9.792, 9.388], [6.318, 8.838, 10.388], [6.706, 8.83, 6.322], [8.045, 3.649, 6.017], [5.228, 0.54, 14.233], [7.829, 7.431, 16.693], [3.29, 5.213, 5.98], [5.369, 6.408, 13.551], [10.348, 1.824, 12.749], [4.972, 6.639, 9.293], [2.656, 2.186, 10.989], [5.484, 3.997, 9.188], [7.141, 8.223, 14.1], [2.709, 3.495, 11.998], [1.117, 7.121, 7.03], [0.26, 2.238, 17.471], [1.428, 1.684, 5.436], [7.371, 4.934, 5.189], [9.78, 4.975, 8.283], [9.758, 3.234, 13.347], [6.162, 5.963, 5.678], [6.855, 2.518, 6.041], [9.676, 9.382, 6.584], [8.59, 4.231, 7.457], [10.389, 1.69, 6.004], [5.386, 8.242, 9.196], [3.717, 4.89, 7.51], [0.492, 8.458, 6.339], [7.059, 6.684, 13.596], [9.159, 5.347, 9.781], [5.398, 2.386, 9.439], [4.436, 6.056, 14.869], [3.598, 9.03, 23.839], [1.751, 4.909, 19.253], [8.85, 5.842, 18.157], [3.39, 9.807, 17.807], [1.849, 2.63, 23.409], [1.85, 7.878, 23.406], [2.411, 2.227, 13.72], [7.101, 6.589, 23.775], [2.128, 2.958, 19.52], [3.598, 5.214, 22.308], [5.349, 7.878, 23.407], [8.295, 0.24, 17.153], [0.586, 3.849, 17.551], [1.484, 1.168, 17.685], [7.201, 5.338, 20.219], [0.103, 10.465, 22.308], [10.103, 1.959, 16.04], [4.25, 7.72, 18.982], [0.097, 3.78, 23.832], [5.348, 9.345, 22.019], [1.437, 4.672, 15.784], [3.26, 0.773, 16.457], [5.35, 9.506, 19.161], [10.067, 7.461, 17.014], [5.332, 6.182, 19.711], [7.696, 5.641, 14.664], [0.1, 6.591, 23.775], [3.601, 1.34, 23.781], [1.85, 4.094, 22.017], [8.905, 0.033, 19.104], [7.377, 9.204, 15.896], [8.852, 9.349, 22.015], [1.852, 1.367, 21.827], [8.853, 6.62, 21.821], [8.849, 2.628, 23.402], [0.1, 9.032, 23.833], [8.107, 1.958, 15.931], [7.096, 3.778, 23.828], [5.346, 1.366, 21.821], [7.1, 1.339, 23.772], [8.488, 6.988, 19.787], [2.011, 1.021, 19.735], [5.349, 6.617, 21.823], [4.618, 1.95, 17.41], [5.348, 2.628, 23.402], [8.849, 4.097, 22.014], [8.855, 1.369, 21.819], [0.099, 5.214, 22.307], [1.852, 6.616, 21.823], [7.1, 10.462, 22.306], [0.234, 0.076, 20.134], [3.599, 3.781, 23.834], [9.53, 8.964, 15.571], [7.098, 5.214, 22.307], [3.599, 10.463, 22.312], [10.488, 5.205, 20.18], [3.576, 5.285, 20.133], [1.344, 8.576, 16.439], [5.704, 5.154, 17.996], [1.823, 0.573, 14.833], [1.852, 9.342, 22.015], [8.851, 7.881, 23.403], [7.118, 10.462, 19.986], [3.599, 6.589, 23.779], [0.1, 1.339, 23.778], [5.347, 4.095, 22.012], [0.701, 3.747, 14.032], [7.1, 9.03, 23.832], [2.969, 5.431, 14.472], [6.056, 9.427, 17.397], [3.717, 0.073, 20.179], [6.683, 7.822, 19.68], [9.37, 8.542, 18.798], [2.874, 5.073, 17.353], [0.79, 9.383, 14.698], [7.62, 3.507, 17.029], [4.197, 7.238, 15.951], [8.501, 2.939, 14.269], [2.66, 2.913, 15.786], [6.736, 0.674, 14.95], [7.315, 5.457, 16.619], [0.047, 6.03, 15.768], [4.38, 3.823, 17.002], [4.402, 10.13, 15.278], [7.869, 6.344, 12.142], [0.558, 8.078, 11.879], [8.779, 3.844, 19.414], [9.653, 1.947, 18.647], [6.513, 0.043, 11.329], [2.945, 7.836, 17.427], [2.4, 5.708, 12.308], [1.327, 6.832, 18.246], [1.504, 7.888, 13.592], [4.364, 1.927, 14.158]]}, "structure_after_r2SCAN": {"cell_angstrom": [10.5, 10.5, 29.0], "elements": "O O O O O O O O O Si O O Si Si O Si Si Si O O O O O O O Si O O O O O Si O O O O O O O O O O Si Si Si O Si O O O Si O O O Si Si O O Si Si Si O Si O Si Si O O Si O Si Si O Hf O O Hf Hf Hf O O Hf Hf O O O O Hf O O O O Hf Hf Hf Hf Hf O O O O Hf Hf O O O Hf O Hf O O O Hf Hf O O Hf O O Hf O Hf O O O Hf Hf O O O O O O Hf O O O O O O O O O O O O Sn O O O O O Sn O Sn O O Sn Ca O Sn Sn Ca O O O", "tags": "0110111011010100010100100010011100100001110011011111110100010000010011112111221212211112112211111122211222221222112122222212122111112212221211111111111111111111111111", "positions_angstrom": [[2.528, 2.356, 7.704], [3.992, 9.042, 9.27], [9.859, 0.39, 10.486], [9.384, 2.866, 5.431], [1.352, 2.26, 10.018], [9.313, 3.816, 12.072], [10.408, 9.552, 12.801], [5.701, 1.542, 8.089], [3.952, 2.013, 10.043], [2.481, 8.523, 9.476], [9.777, 0.232, 5.7], [5.31, 4.335, 15.394], [1.121, 2.605, 8.478], [9.687, 0.351, 12.092], [4.651, 5.591, 5.161], [5.046, 5.304, 8.315], [5.757, 1.38, 6.476], [10.302, 9.679, 9.515], [10.267, 6.33, 7.516], [8.131, 0.267, 12.399], [6.161, 8.542, 7.818], [0.676, 4.146, 8.321], [5.322, 10.105, 12.731], [8.3, 8.687, 6.149], [2.06, 7.514, 8.302], [2.782, 2.344, 6.085], [2.512, 0.801, 11.984], [6.246, 7.569, 5.376], [6.214, 5.723, 7.284], [0.057, 5.976, 11.85], [2.306, 7.705, 10.869], [9.125, 5.294, 11.437], [2.756, 3.814, 5.397], [6.211, 10.37, 6.002], [6.48, 1.775, 10.509], [10.495, 1.789, 7.636], [9.468, 9.701, 8.155], [2.093, 6.323, 5.992], [4.251, 1.66, 5.863], [9.931, 8.292, 10.257], [1.429, 9.771, 9.36], [6.382, 8.799, 10.358], [6.706, 8.83, 6.322], [8.045, 3.649, 6.017], [5.273, 0.126, 14.25], [7.901, 7.057, 16.719], [3.29, 5.213, 5.98], [5.387, 6.104, 13.567], [10.46, 1.588, 12.795], [4.977, 6.63, 9.29], [2.652, 2.054, 10.986], [5.479, 3.986, 9.185], [7.189, 7.901, 14.119], [2.698, 3.27, 12.095], [1.117, 7.121, 7.03], [0.371, 1.804, 17.416], [1.428, 1.684, 5.436], [7.371, 4.934, 5.189], [9.78, 4.975, 8.283], [9.813, 3.0, 13.375], [6.162, 5.963, 5.678], [6.855, 2.518, 6.041], [9.676, 9.382, 6.584], [8.59, 4.231, 7.457], [10.389, 1.69, 6.004], [5.406, 8.224, 9.2], [3.717, 4.89, 7.51], [0.492, 8.458, 6.339], [7.061, 6.374, 13.61], [9.143, 5.214, 9.789], [5.4, 2.371, 9.446], [4.503, 5.687, 14.893], [3.813, 8.489, 23.772], [1.965, 4.373, 19.262], [9.022, 5.439, 18.117], [3.336, 9.439, 17.777], [2.064, 2.088, 23.342], [2.065, 7.337, 23.339], [2.354, 1.885, 13.725], [7.316, 6.048, 23.708], [2.328, 2.429, 19.449], [3.813, 4.673, 22.241], [5.564, 7.336, 23.34], [8.393, -0.162, 17.137], [0.672, 3.411, 17.562], [1.592, 0.745, 17.593], [7.383, 4.864, 20.14], [0.318, 9.923, 22.241], [10.19, 1.538, 15.986], [4.397, 7.282, 18.972], [0.312, 3.238, 23.765], [5.563, 8.803, 21.952], [1.504, 4.355, 15.864], [3.35, 0.375, 16.362], [5.562, 9.035, 19.248], [10.191, 7.048, 16.994], [5.511, 5.716, 19.643], [7.702, 5.296, 14.642], [0.315, 6.049, 23.708], [3.816, 0.798, 23.714], [2.065, 3.552, 21.95], [9.094, -0.414, 19.08], [7.427, 8.827, 15.946], [9.067, 8.807, 21.948], [2.067, 0.826, 21.76], [9.068, 6.078, 21.754], [9.064, 2.086, 23.335], [0.315, 8.49, 23.766], [8.193, 1.564, 15.907], [7.312, 3.237, 23.761], [5.561, 0.824, 21.754], [7.316, 0.797, 23.705], [8.661, 6.536, 19.771], [2.224, 0.478, 19.623], [5.564, 6.075, 21.756], [4.721, 1.533, 17.307], [5.563, 2.087, 23.335], [9.064, 3.555, 21.947], [9.07, 0.827, 21.752], [0.314, 4.672, 22.24], [2.067, 6.074, 21.756], [7.315, 9.921, 22.239], [0.449, -0.426, 20.048], [3.814, 3.24, 23.767], [9.604, 8.569, 15.584], [7.314, 4.672, 22.24], [3.814, 9.922, 22.245], [10.688, 4.694, 20.126], [3.806, 4.758, 20.079], [1.46, 8.069, 16.335], [5.853, 4.746, 17.875], [1.884, 0.161, 14.766], [2.067, 8.801, 21.948], [9.066, 7.339, 23.336], [7.328, 9.962, 19.979], [3.814, 6.047, 23.712], [0.315, 0.798, 23.711], [5.562, 3.554, 21.945], [0.74, 3.502, 14.065], [7.315, 8.488, 23.765], [2.97, 5.202, 14.554], [6.112, 9.072, 17.433], [3.937, -0.445, 20.134], [6.857, 7.352, 19.663], [9.516, 8.099, 18.77], [3.012, 4.598, 17.39], [0.821, 9.009, 14.699], [7.793, 3.125, 17.005], [4.381, 6.81, 16.048], [8.558, 2.622, 14.27], [2.649, 2.565, 15.734], [6.778, 0.31, 14.953], [7.499, 5.078, 16.605], [-0.021, 5.566, 15.756], [4.5, 3.405, 16.922], [4.496, 9.63, 15.251], [7.849, 6.061, 12.145], [0.55, 7.886, 11.805], [8.982, 3.416, 19.328], [9.797, 1.486, 18.609], [6.544, -0.007, 11.32], [3.071, 7.458, 17.436], [2.311, 5.483, 12.462], [1.467, 6.358, 18.145], [1.494, 7.582, 13.506], [4.306, 1.452, 14.288]]}, "run_times": ["melt and quench of 2 cells with the learned potential PET-MAD, 64 runs (166 atoms): 2,030 to 5,473 s each on 4 vCPUs (AMD EPYC, Intel Xeon).", "r²SCAN relaxation, 126 runs (166 atoms): 122 to 878 s each on 16 vCPUs (AMD EPYC, Intel Xeon).", "HSE06 single point, 4 runs (166 atoms): 543 to 712 s each on 16 vCPUs (AMD EPYC, Intel Xeon)."]}